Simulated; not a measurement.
{"material": "amorphous Si₆₂B₂₈Al₁₀ oxynitride with 62% N", "nominal_atomic_percent": {"Al": 4.2, "B": 11.76, "N": 35.97, "O": 22.04, "Si": 26.03}, "how_its_cells_were_made": "The learned potential PET-MAD-S 1.6 cooled 6 melts of about 100 atoms (starting temperature 3800 to 4300 K) at 100 to 120 K/ps, with its pressure corrected to DFT's, to 45% of their starting temperature, and then to 300 K in a few ps. VASP, in r²SCAN+rVV10 without spin, then relaxed each glass's atoms and volume at 0 K. Springs kept the hot anions from pairing. So fast a quench leaves more disorder than a real glass has, and the composition may really crystallise or unmix.", "caution": "Some of these results are doubtful; see the notes after them.", "cells": 6, "density": {"method": "The volume that VASP's r²SCAN+rVV10 gave after the learned potential's quench.", "known_error": "It was 4% from the measured density (root mean square) in 45 oxide glasses and dense films.", "g_per_cm3": 2.69}, "thermal_conductivity": {"method": "Calculated by the harmonic theory of Allen and Feldman, in r²SCAN+rVV10 without spin, by our plane-wave PAW DFT code. That relaxed each cell's atoms again at its volume, to 0.003 eV/Å, and found its force constants by perturbation theory, at 500 eV and Γ. They were interpolated to 4×4×4 wavevectors, with the long-ranged forces of the Born charges. A mode's diffusivity sums its couplings to the others by the heat flux, and we gave that sum's delta function a Gaussian's standard deviation of 1.9 meV, which is four spacings of the lower half of the modes. The modes have Bose–Einstein statistics, and the structure is frozen at every temperature. Anharmonicity, the long free paths of sound waves, any electrons' heat and a film's interfaces are left out.", "known_error": "It usually reads low, and it failed its check on films. For about 55 bulk oxide glasses at room temperature, it gave a median 0.8 of the measured value, and 0.65 to 1.1 for eight in ten. About a quarter of those were measured as diffusivities, which we multiplied by our own heat capacities. For 19 oxide and nitride films the median was 0.8 too, but that range was 0.5 to 1.6, and it predicted the changes between one laboratory's films no better than assuming none. In–Zn and In–Ga–Zn oxides read 0.45 to 0.75, and no oxide of Hf or Zr could be checked. Other temperatures are nearly unchecked, and the cold values can be much lower still, as Si₃N₄'s was at 100 K.", "numerical_tests": "In tests on three to fourteen oxide cells each, other k-points, a higher cutoff or HSE06 moved the value at 300 K by under 2%. Twice the atoms moved Al₂O₃'s by 2%, and SiO₂'s by −1 ± 8%. VASP's force constants, with our own sum, agreed within 3% in two cells.", "cautions": ["Some of these results are doubtful; see the notes after them."], "at_300_k_w_per_m_k": 1.16, "its_standard_error_over_the_cells": 0.03, "by_cell_at_300_k_w_per_m_k": {"1": 1.26, "2": 1.2, "3": 1.14, "4": 1.15, "5": 1.16, "6": 1.06}, "thermal_diffusivity_at_300_k_mm2_per_s": 0.587, "by_temperature_w_per_m_k": {"100 K": 0.448, "150 K": 0.704, "200 K": 0.901, "250 K": 1.05, "300 K": 1.16, "400 K": 1.32, "500 K": 1.42, "600 K": 1.48}, "notes_on_the_results": {"cautions": ["In cells 1, 3, 4, 5 and 6, halving or doubling the Gaussian changes the value at 100 K by 10 to 13%."]}}, "minimum_thermal_conductivity": {"method": "Cahill and Pohl's formula, for comparison, with the speeds of sound from Voigt's averages of VASP's r²SCAN+rVV10 elastic constants. For those a learned potential proposed how the ions follow a strain.", "known_error": "For about 75 oxides and nitrides, the value at 300 K was a median 1.0 times the measured one, and 0.7 to 1.6 for eight in ten. Such cells' Young's moduli average about a fifth under the measured ones, so the speeds are probably a tenth low.", "longitudinal_and_transverse_speeds_km_per_s": [8.89, 5.07], "at_300_k_w_per_m_k": 1.5, "at_high_temperature_w_per_m_k": 2.1}, "thermodynamics": {"method": "Our harmonic sums over the same r²SCAN+rVV10 modes of our DFT code, at constant volume.", "known_error": "They weren't checked against measurements. They leave out anharmonicity, expansion, the glass transition and the configurational entropy.", "heat_capacity_j_per_g_k": {"100 K": 0.195, "150 K": 0.352, "200 K": 0.497, "250 K": 0.626, "300 K": 0.737, "400 K": 0.908, "500 K": 1.03, "600 K": 1.11}, "vibrational_entropy_at_300_k_j_per_k_and_mole_of_atoms": 10.5, "zero_point_energy_mev_per_atom": 116.0}, "vibrations": {"method": "Our sums over the same harmonic r²SCAN+rVV10 modes and Allen–Feldman diffusivities of our DFT code, with the cells pooled. A participation ratio is 1 where all atoms share a mode's energy equally.", "known_error": "They weren't checked against measurements. In four cells of various glasses, VASP's wavenumbers agreed within about 5 cm⁻¹ (root mean square). So small a cell describes the lowest band poorly, and overstates a localised mode's participation ratio.", "columns": ["per cent of the modes", "their mean diffusivity in mm²/s", "per cent of the conductivity at 300 K", "their mean participation ratio at Γ", "per cent of the infrared intensity at Γ, by the Born charges of every cell"], "by_wavenumber_per_cm": {"0 to 100": [1.5, 1.799, 8.4, 0.32, 0.0], "100 to 200": [8.5, 0.853, 21.9, 0.43, 0.4], "200 to 300": [11.0, 0.724, 22.4, 0.45, 1.0], "300 to 400": [12.0, 0.617, 18.6, 0.47, 2.7], "400 to 500": [10.8, 0.501, 11.9, 0.46, 5.3], "500 to 600": [8.0, 0.436, 6.4, 0.43, 5.2], "600 to 700": [8.9, 0.333, 4.4, 0.33, 6.1], "700 to 800": [8.3, 0.257, 2.5, 0.34, 9.1], "800 to 900": [6.9, 0.205, 1.3, 0.25, 13.8], "900 to 1000": [6.9, 0.189, 0.9, 0.19, 14.8], "1000 to 1100": [6.1, 0.192, 0.6, 0.16, 14.2], "1100 to 1200": [4.3, 0.206, 0.4, 0.14, 9.2], "1200 to 1300": [3.3, 0.204, 0.2, 0.11, 7.9], "1300 to 1400": [2.2, 0.181, 0.1, 0.07, 6.5], "1400 to 1500": [0.8, 0.142, 0.0, 0.05, 2.2], "1500 to 1600": [0.3, 0.066, 0.0, 0.02, 1.1], "1800 to 1900": [0.1, 0.06, 0.0, 0.02, 0.4]}}, "dielectric_response": {"method": "Perturbation theory in r²SCAN+rVV10 by our DFT code, on a shifted 2×2×2 mesh, with the ions' part from the harmonic modes at Γ. One soft mode can dominate that part in a cell, so these are medians over every cell.", "known_error": "These weren't themselves checked against measurements. In 356 oxide cells both constants were a median 2% above those of a method in VASP, whose static constant erred by about 25% against measured oxides. That one was 1.6 to 1.8 times too high for five of nine films with much La or Zr, and only 0.4 to 0.6 of the four highest measured constants, those of Nb₂O₅, SrTa₂O₆, LaLuO₃ and a bismuth borate.", "electronic_dielectric_constant": 3.33, "static_dielectric_constant": 6.59, "mean_born_charges_e": {"Al": 2.71, "B": 2.1, "N": -2.23, "O": -1.9, "Si": 3.28}}, "notes_on_the_results": {"caution": ["In these cells, as last relaxed in r²SCAN+rVV10 by our DFT code, boron has only two neighbours within 2 Å at 1 of 71 sites. The learned potential's fast quench often leaves such atoms, which a real glass needn't have. In r²SCAN+rVV10, cells with them typically have a harmonic mode at 1,800 to 2,100 cm⁻¹, which cells without them lack."]}, "run_times": ["r²SCAN+rVV10 relaxation, perturbation theory with a field and Allen–Feldman sums in our DFT code, 6 runs (100 atoms): 311 to 644 s each on 16 vCPUs (AMD EPYC)."]}